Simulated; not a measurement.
{"series": "Ni(CH2CHCH2)(Cp)* → Ni(cyclo[CCHCHCHCH])(CH2CHCH2)* + H* (Cp is cyclopentadienyl, C5H5), on the clean faces of conductors", "what_changes": "the face", "about": "These values are gathered from the members' own records, and the series may have further members that aren't given here. A pair of members is compared in the methods that have both. The methods disagree on it if two put it in opposite orders, each by more than any stated margin, and it's otherwise too close to tell if one is within that margin. Signs are counted likewise. A percentage is null where the mean size is within the margin. Agreement between methods doesn't show that they're right.", "quantities": [{"quantity": "the reaction's energy, in eV", "methods_and_checks": ["Plane-wave PAW DFT. rev-vdW-DF2 made the structures and vibrations, from starts that learned potentials proposed, and r²SCAN+rVV10, optB88-vdW and RPBE are single points on those structures. optB88-vdW is close kin to rev-vdW-DF2, so their agreement shows little, and RPBE has no dispersion, so it binds large fragments too weakly. A star marks what is adsorbed. Each fragment is alone in its cell on a clean face, where a film that grows is crowded and rough. Energies are electronic, with no zero-point energy unless they say so. Against 9 binding energies of H, O and small molecules on Ru, Rh and Ir, derived from measurements, the mean absolute error was 0.33 eV (29% of the mean size) in rev-vdW-DF2, 0.49 (43%) in r²SCAN+rVV10, 0.33 (29%) in optB88-vdW and 0.29 (25%) in RPBE. In rev-vdW-DF2, all of them were too strong. RPBE's error is mostly that of NH₃ and two alkanes, which it binds too weakly or not at all. In rev-vdW-DF2, 7 differences between them of over 0.2 eV (0.61 on average) were 25% off, and 100% had the right sign. So rev-vdW-DF2 missed our pass mark (0.2 eV and 25%, with differences under 50% off and 85% right in sign). Trends between faces are barely tested. No measured case had a halogen, a precursor or a large ligand, or was on Mo or a compound. In all 26 whole reactions that were checked against tabulated enthalpies (of metal halides, carbonyls and RuO₄), all four methods put the way from the gaseous precursor to the film too far uphill, by a mean 1.6 to 1.9 eV a molecule (47% to 57% of the mean size). Their spread doesn't show this error, and how it's shared among the steps is unknown."], "members": [{"member": "Ni(111)", "note": "Ni(CH2CHCH2)(Cp)* is taken as it lands from the gas, with no full bond from its Ni to the slab. A form with one may be much lower, and may be the one in which it lands on another face. Ni(cyclo[CCHCHCHCH])(CH2CHCH2)* has a ring that lies on the slab, and holds its Ni by only one carbon, so it's well on the way to splitting.", "rev-vdW-DF2": -1.73, "r²SCAN+rVV10": -1.84, "optB88-vdW": -1.71, "RPBE": -1.18}, {"member": "NiAl(100)", "note": "Ni(cyclo[CCHCHCHCH])(CH2CHCH2)* has a ring that lies on the slab, and holds its Ni by only one carbon, so it's well on the way to splitting.", "rev-vdW-DF2": -0.53, "r²SCAN+rVV10": -0.69, "optB88-vdW": -0.47, "RPBE": -0.6}, {"member": "NiAl(110)", "note": "Ni(CH2CHCH2)(Cp)* is taken as it lands from the gas, with no full bond from its Ni to the slab. A form with one may be much lower, and may be the one in which it lands on another face. Ni(cyclo[CCHCHCHCH])(CH2CHCH2)* has a ring that lies on the slab, and holds its Ni by only one carbon, so it's well on the way to splitting.", "rev-vdW-DF2": -0.82, "r²SCAN+rVV10": -1.05, "optB88-vdW": -0.65, "RPBE": 0.15}, {"member": "NiSi(010)", "note": "Ni(cyclo[CCHCHCHCH])(CH2CHCH2)* has a ring that lies on the slab, and holds its Ni by only one carbon, so it's well on the way to splitting.", "rev-vdW-DF2": -0.65, "r²SCAN+rVV10": -0.83, "optB88-vdW": -0.7, "RPBE": -0.71}, {"member": "NiSi(111)", "rev-vdW-DF2": -1.34, "r²SCAN+rVV10": -1.47, "optB88-vdW": -1.35, "RPBE": -1.29}, {"member": "NiSi₂(111)", "rev-vdW-DF2": -0.63, "r²SCAN+rVV10": -0.89, "optB88-vdW": -0.61, "RPBE": -0.27}, {"member": "Ni₂Al₃(10-11)", "note": "Ni(CH2CHCH2)(Cp)* is taken as it lands from the gas, with no full bond from its Ni to the slab. A form with one may be much lower, and may be the one in which it lands on another face. Ni(cyclo[CCHCHCHCH])(CH2CHCH2)* has a ring that lies on the slab, and holds its Ni by only one carbon, so it's well on the way to splitting.", "rev-vdW-DF2": -2.56, "r²SCAN+rVV10": -2.62, "optB88-vdW": -2.61, "RPBE": -1.93}, {"member": "δ-Ni₂Si(100)", "note": "Ni(CH2CHCH2)(Cp)* has a ring that lies on the slab, and holds its Ni by only one carbon, so it's well on the way to splitting. Ni(cyclo[CCHCHCHCH])(CH2CHCH2)* has a ring that lies on the slab, and holds its Ni by only one carbon, so it's well on the way to splitting.", "rev-vdW-DF2": 0.17, "r²SCAN+rVV10": 0.16, "optB88-vdW": 0.22, "RPBE": 0.12}], "agreement": {"margin": 0.05, "all methods but RPBE": {"on_each_member's_sign": {"agree": 8, "disagree": 0}, "on_each_pair's_order": {"agree": 25, "disagree": 1, "too_close_to_tell": 2}}, "all methods": {"on_each_member's_sign": {"agree": 7, "disagree": 1}, "on_each_pair's_order": {"agree": 21, "disagree": 6, "too_close_to_tell": 1}}, "r²SCAN+rVV10 against rev-vdW-DF2": {"on_each_member's_sign": {"agree": 8, "disagree": 0}, "on_each_pair's_order": {"agree": 27, "disagree": 0, "too_close_to_tell": 1}, "mean_difference": -0.143, "mean_absolute_difference_as_percent_of_the_mean_size": 13.5, "mean_absolute_difference_in_changes_between_members_as_percent_of_their_mean_size": 10.4}, "optB88-vdW against rev-vdW-DF2": {"on_each_member's_sign": {"agree": 8, "disagree": 0}, "on_each_pair's_order": {"agree": 25, "disagree": 0, "too_close_to_tell": 3}, "mean_difference": 0.0263, "mean_absolute_difference_as_percent_of_the_mean_size": 5.1, "mean_absolute_difference_in_changes_between_members_as_percent_of_their_mean_size": 8.3}, "RPBE against rev-vdW-DF2": {"on_each_member's_sign": {"agree": 7, "disagree": 1}, "on_each_pair's_order": {"agree": 21, "disagree": 5, "too_close_to_tell": 2}, "mean_difference": 0.298, "mean_absolute_difference_as_percent_of_the_mean_size": 32.5, "mean_absolute_difference_in_changes_between_members_as_percent_of_their_mean_size": 46.8}}}, {"quantity": "the barrier, as the rise from the reactants to the highest of them, the top and the products, in eV", "methods_and_checks": ["Plane-wave PAW DFT. rev-vdW-DF2 made the structures and vibrations, from starts that learned potentials proposed, and r²SCAN+rVV10, optB88-vdW and RPBE are single points on those structures. optB88-vdW is close kin to rev-vdW-DF2, so their agreement shows little, and RPBE has no dispersion, so it binds large fragments too weakly. A star marks what is adsorbed. Each fragment is alone in its cell on a clean face, where a film that grows is crowded and rough. Energies are electronic, with no zero-point energy unless they say so. Against 15 barriers of small molecules on Ru, Rh, Ir and NiAl, derived from measurements (three are those of functionals that match molecular beams, one of them RPBE), the mean absolute error was 0.41 eV (46% of the mean size) in rev-vdW-DF2, 0.50 (55%) in r²SCAN+rVV10, 0.35 (39%) in optB88-vdW and 0.16 (18%) in RPBE. On average rev-vdW-DF2 put the 7 from the gas 0.56 eV (77%) too low, the 5 splittings on the surface 0.29 eV (31%) too low and the 3 recombinations 0.28 eV (22%) too high. In rev-vdW-DF2, 29 differences between them of over 0.2 eV (0.87 on average) were 58% off, and 86% had the right sign. So rev-vdW-DF2 missed our pass mark (0.2 eV and 25%, with differences under 50% off and 85% right in sign). RPBE met it. Trends between faces are barely tested. No measured case had a halogen, a precursor or a large ligand, or was on Mo or a silicide. In all 26 whole reactions that were checked against tabulated enthalpies (of metal halides, carbonyls and RuO₄), all four methods put the way from the gaseous precursor to the film too far uphill, by a mean 1.6 to 1.9 eV a molecule (47% to 57% of the mean size). Their spread doesn't show this error, and how it's shared among the steps is unknown."], "members": [{"member": "Ni(111)", "note": "Ni(CH2CHCH2)(Cp)* is taken as it lands from the gas, with no full bond from its Ni to the slab. A form with one may be much lower, and may be the one in which it lands on another face. Ni(cyclo[CCHCHCHCH])(CH2CHCH2)* has a ring that lies on the slab, and holds its Ni by only one carbon, so it's well on the way to splitting.", "rev-vdW-DF2": 0.55, "r²SCAN+rVV10": 0.5, "optB88-vdW": 0.53, "RPBE": 0.42}, {"member": "NiAl(100)", "note": "Ni(cyclo[CCHCHCHCH])(CH2CHCH2)* has a ring that lies on the slab, and holds its Ni by only one carbon, so it's well on the way to splitting.", "rev-vdW-DF2": 1.26, "r²SCAN+rVV10": 1.44, "optB88-vdW": 1.18, "RPBE": 1.18}, {"member": "NiAl(110)", "note": "Ni(CH2CHCH2)(Cp)* is taken as it lands from the gas, with no full bond from its Ni to the slab. A form with one may be much lower, and may be the one in which it lands on another face. Ni(cyclo[CCHCHCHCH])(CH2CHCH2)* has a ring that lies on the slab, and holds its Ni by only one carbon, so it's well on the way to splitting.", "rev-vdW-DF2": 0.79, "r²SCAN+rVV10": 0.69, "optB88-vdW": 0.89, "RPBE": 1.32}, {"member": "NiSi(010)", "note": "Ni(cyclo[CCHCHCHCH])(CH2CHCH2)* has a ring that lies on the slab, and holds its Ni by only one carbon, so it's well on the way to splitting. ", "rev-vdW-DF2": 1.25, "r²SCAN+rVV10": 1.31, "optB88-vdW": 1.2, "RPBE": 0.88}, {"member": "NiSi(111)", "r²SCAN+rVV10": 1.18, "optB88-vdW": 1.17, "RPBE": 1.25}, {"member": "NiSi₂(111)", "rev-vdW-DF2": 0.99, "r²SCAN+rVV10": 1.1, "optB88-vdW": 1.02, "RPBE": 1.18}, {"member": "Ni₂Al₃(10-11)", "note": "On the lowest proposed path DFT couldn't converge this step's saddle, so the barrier is only an estimate, which may be too high or too low. Ni(CH2CHCH2)(Cp)* is taken as it lands from the gas, with no full bond from its Ni to the slab. A form with one may be much lower, and may be the one in which it lands on another face. Ni(cyclo[CCHCHCHCH])(CH2CHCH2)* has a ring that lies on the slab, and holds its Ni by only one carbon, so it's well on the way to splitting. ", "r²SCAN+rVV10": 0.09, "optB88-vdW": 0.02, "RPBE": 0.24}, {"member": "δ-Ni₂Si(100)", "note": "Ni(CH2CHCH2)(Cp)* has a ring that lies on the slab, and holds its Ni by only one carbon, so it's well on the way to splitting. Ni(cyclo[CCHCHCHCH])(CH2CHCH2)* has a ring that lies on the slab, and holds its Ni by only one carbon, so it's well on the way to splitting. ", "rev-vdW-DF2": 1.43, "r²SCAN+rVV10": 1.39, "optB88-vdW": 1.5, "RPBE": 1.56}]}]}